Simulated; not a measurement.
{"material": "amorphous Zr₀.₆Ga₀.₄O₁.₁N₀.₄₇ on 4H-SiC", "family": "amorphous insulators on GaN and silicon carbide", "design": {"channel": "4H-SiC", "host": "Zr", "guest": "Ga", "share": 0.4, "nitrogen": 0.3}, "what": "one periodic stack of amorphous Zr₀.₆Ga₀.₄O₁.₁N₀.₄₇ and 4H-SiC(0001), with two interfaces", "formula": "Ga16Zr24C120H24N22O51Si120", "method": "Quenched from the melt with the learned potential PET-MAD, and partly relaxed in r²SCAN with the channel's inner planes held. The barriers use this stack's line-up, HSE06 edges for the channel, and dielectric-dependent PBE0 edges for the vibrating glass. The channel is two mirrored halves, whose backs are capped with hydrogen and face each other across a gap.", "check_against_measurements": {"summary": "Barriers for holes were compared with 18 photoemission values from three groups, mostly of simple oxides on GaN. A change of insulator within one group's values was 0.63 eV off, against 1.03 eV for predicting no change, but among the metal oxides alone it was hardly better than predicting no change. Barriers for electrons failed the same check (1.6 eV off, no better than no change), and oxynitrides, the interface's own dipole and the other properties are unchecked.", "properties": {"barrier for holes": {"bar": "missed, with an error in a change of 0.63 eV, where 0.5 was allowed and predicting no change gives 1.03", "least_change_taken_as_resolved": "0.65 eV"}}, "failed": {"barrier for electrons": "an error in a change of 1.63 eV, against a bar of 0.50 and 1.60 for predicting no change"}}, "known_limit": "Against 12 measured cases on GaN and SiC, ten of this method's conduction edges were within about 0.8 eV, as often high as low. MgO's was about 3 eV too low, and that of an oxide of Al and Ti 1.5 eV too high. So a change in the barrier for electrons between insulators was no better than predicting none.", "caveats": ["By our own rule, a cell is partly crystallised if its cations' strongest Bragg peak is over half a perfect crystal's. Glassy ones have 0.15 to 0.4 of it, and some lie between.", "The hybrid's gaps of these glasses can miss those of real films by about 2 eV either way. Silica's is 9.9 eV against a measured 8.9 (Afanas'ev and Stesmans, 2000), and MgO's barriers on GaN are 2.3 eV for holes and 0.1 for electrons, against a measured 1.2 and 2.8 (Supardan and colleagues, 2019)."], "quench_ps": 13.8, "partly_crystallised": false, "strongest_bragg_peak_of_the_cations": 0.236, "barriers_ev": {"electrons": 0.106, "holes": 0.821}, "r2scan_gap_at_one_k_point_ev": 1.958, "largest_force_left_ev_angstrom": 0.049, "structure_from_learned_potential": {"lattice_angstrom": [[9.228, 5.328, 0.0], [-9.228, 5.328, 0.0], [0.0, 0.0, 46.42]], "sites_fractional": [["Si", 0.9987, 0.5043, 0.5907], ["Si", 0.1619, 0.8348, 0.5916], ["Si", 0.9994, 0.0033, 0.5899], ["Si", 0.169, 0.3391, 0.5895], ["Si", 0.3358, 0.6699, 0.5904], ["Si", 0.3331, 0.1684, 0.5899], ["Si", 0.4985, 0.5007, 0.5902], ["Si", 0.6656, 0.8328, 0.5903], ["Si", 0.5018, 0.0026, 0.5907], ["Si", 0.6648, 0.3326, 0.5915], ["Si", 0.8313, 0.6672, 0.5902], ["Si", 0.8375, 0.1692, 0.5898], ["C", 0.1671, 0.6698, 0.5777], ["C", 0.3328, 0.0006, 0.5779], ["C", 0.1674, 0.1691, 0.5766], ["C", 0.3353, 0.504, 0.5761], ["C", 0.5003, 0.8361, 0.5769], ["C", 0.4997, 0.3343, 0.5772], ["C", 0.665, 0.6663, 0.5769], ["C", 0.8328, 0.0009, 0.5766], ["C", 0.6689, 0.1684, 0.5773], ["C", 0.8311, 0.4995, 0.5773], ["C", 0.9979, 0.8352, 0.5768], ["C", 0.0004, 0.3375, 0.577], ["Si", 0.1667, 0.6673, 0.5365], ["Si", 0.333, 0.9998, 0.5365], ["Si", 0.167, 0.167, 0.536], ["Si", 0.3338, 0.5008, 0.5359], ["Si", 0.4999, 0.8338, 0.5362], ["Si", 0.4999, 0.3336, 0.5362], ["Si", 0.6662, 0.6664, 0.5362], ["Si", 0.8331, 1.0, 0.536], ["Si", 0.6672, 0.167, 0.5363], ["Si", 0.8327, 0.4995, 0.5364], ["Si", 0.9996, 0.8337, 0.5362], ["Si", 0.9998, 0.3342, 0.5361], ["C", 0.1667, 0.5, 0.5227], ["C", 0.3333, 0.8333, 0.5227], ["C", 0.1667, 1.0, 0.5227], ["C", 0.3333, 0.3333, 0.5227], ["C", 0.5, 0.6667, 0.5227], ["C", 0.5, 0.1667, 0.5227], ["C", 0.6667, 0.5, 0.5227], ["C", 0.8333, 0.8333, 0.5227], ["C", 0.6667, 1.0, 0.5227], ["C", 0.8333, 0.3333, 0.5227], ["C", 0.0, 0.6667, 0.5227], ["C", 0.0, 0.1667, 0.5227], ["Si", 0.1667, 0.5, 0.4819], ["Si", 0.3333, 0.8333, 0.4819], ["Si", 0.1667, 1.0, 0.4819], ["Si", 0.3333, 0.3333, 0.4819], ["Si", 0.5, 0.6667, 0.4819], ["Si", 0.5, 0.1667, 0.4819], ["Si", 0.6667, 0.5, 0.4819], ["Si", 0.8333, 0.8333, 0.4819], ["Si", 0.6667, 1.0, 0.4819], ["Si", 0.8333, 0.3333, 0.4819], ["Si", 0.0, 0.6667, 0.4819], ["Si", 0.0, 0.1667, 0.4819], ["C", 0.1667, 0.6667, 0.4683], ["C", 0.3333, 0.0, 0.4683], ["C", 0.1667, 0.1667, 0.4683], ["C", 0.3333, 0.5, 0.4683], ["C", 0.5, 0.8333, 0.4683], ["C", 0.5, 0.3333, 0.4683], ["C", 0.6667, 0.6667, 0.4683], ["C", 0.8333, 0.0, 0.4683], ["C", 0.6667, 0.1667, 0.4683], ["C", 0.8333, 0.5, 0.4683], ["C", 0.0, 0.8333, 0.4683], ["C", 0.0, 0.3333, 0.4683], ["Si", 0.1667, 0.6667, 0.4276], ["Si", 0.3333, 0.0, 0.4276], ["Si", 0.1667, 0.1667, 0.4276], ["Si", 0.3333, 0.5, 0.4276], ["Si", 0.5, 0.8333, 0.4276], ["Si", 0.5, 0.3333, 0.4276], ["Si", 0.6667, 0.6667, 0.4276], ["Si", 0.8333, 0.0, 0.4276], ["Si", 0.6667, 0.1667, 0.4276], ["Si", 0.8333, 0.5, 0.4276], ["Si", 0.0, 0.8333, 0.4276], ["Si", 0.0, 0.3333, 0.4276], ["C", 1.0, 0.5, 0.4142], ["C", 0.1667, 0.8333, 0.4142], ["C", 0.0, 0.0, 0.4142], ["C", 0.1667, 0.3333, 0.4142], ["C", 0.3333, 0.6667, 0.4142], ["C", 0.3333, 0.1667, 0.4142], ["C", 0.5, 0.5, 0.4142], ["C", 0.6667, 0.8333, 0.4142], ["C", 0.5, 1.0, 0.4142], ["C", 0.6667, 0.3333, 0.4142], ["C", 0.8333, 0.6667, 0.4142], ["C", 0.8333, 0.1667, 0.4142], ["Si", 1.0, 0.5, 0.3734], ["Si", 0.1667, 0.8333, 0.3734], ["Si", 0.0, 0.0, 0.3734], ["Si", 0.1667, 0.3333, 0.3734], ["Si", 0.3333, 0.6667, 0.3734], ["Si", 0.3333, 0.1667, 0.3734], ["Si", 0.5, 0.5, 0.3734], ["Si", 0.6667, 0.8333, 0.3734], ["Si", 0.5, 1.0, 0.3734], ["Si", 0.6667, 0.3333, 0.3734], ["Si", 0.8333, 0.6667, 0.3734], ["Si", 0.8333, 0.1667, 0.3734], ["C", 0.1667, 0.6667, 0.3598], ["C", 0.3333, 0.0, 0.3598], ["C", 0.1667, 0.1667, 0.3598], ["C", 0.3333, 0.5, 0.3598], ["C", 0.5, 0.8333, 0.3598], ["C", 0.5, 0.3333, 0.3598], ["C", 0.6667, 0.6667, 0.3598], ["C", 0.8333, 0.0, 0.3598], ["C", 0.6667, 0.1667, 0.3598], ["C", 0.8333, 0.5, 0.3598], ["C", 0.0, 0.8333, 0.3598], ["C", 0.0, 0.3333, 0.3598], ["H", 0.1667, 0.6667, 0.3368], ["H", 0.3333, 0.0, 0.3368], ["H", 0.1667, 0.1667, 0.3368], ["H", 0.3333, 0.5, 0.3368], ["H", 0.5, 0.8333, 0.3368], ["H", 0.5, 0.3333, 0.3368], ["H", 0.6667, 0.6667, 0.3368], ["H", 0.8333, 0.0, 0.3368], ["H", 0.6667, 0.1667, 0.3368], ["H", 0.8333, 0.5, 0.3368], ["H", 0.0, 0.8333, 0.3368], ["H", 0.0, 0.3333, 0.3368], ["Si", 0.0013, 0.4978, 0.9993], ["Si", 0.1683, 0.8364, 0.9999], ["Si", 0.0033, 0.0049, 0.0001], ["Si", 0.1638, 0.3336, 0.0003], ["Si", 0.3335, 0.6695, 0.0071], ["Si", 0.3353, 0.1683, 0.001], ["Si", 0.5012, 0.5007, 0.9991], ["Si", 0.6711, 0.835, 0.998], ["Si", 0.4999, 0.0062, 0.9961], ["Si", 0.6698, 0.3394, 0.9982], ["Si", 0.8384, 0.6717, 0.9992], ["Si", 0.833, 0.1684, 0.9989], ["C", 0.1659, 0.6673, 0.014], ["C", 0.3357, 0.0018, 0.0133], ["C", 0.1695, 0.171, 0.0137], ["C", 0.3335, 0.5008, 0.0128], ["C", 0.5025, 0.8377, 0.011], ["C", 0.502, 0.3361, 0.0133], ["C", 0.667, 0.6673, 0.0127], ["C", 0.8334, 0.0022, 0.013], ["C", 0.6664, 0.169, 0.012], ["C", 0.8367, 0.5033, 0.0128], ["C", 0.0026, 0.8371, 0.0138], ["C", 0.9993, 0.3322, 0.0137], ["Si", 0.1657, 0.6667, 0.055], ["Si", 0.3343, 0.0008, 0.0539], ["Si", 0.1666, 0.1669, 0.0544], ["Si", 0.3334, 0.4995, 0.0548], ["Si", 0.5014, 0.8354, 0.0541], ["Si", 0.5012, 0.334, 0.054], ["Si", 0.6673, 0.6668, 0.0537], ["Si", 0.8333, 0.0003, 0.0538], ["Si", 0.6663, 0.1672, 0.0532], ["Si", 0.8336, 0.5002, 0.0537], ["Si", 0.0002, 0.834, 0.0541], ["Si", 0.9989, 0.3323, 0.0542], ["C", 0.1667, 0.5, 0.0677], ["C", 0.3333, 0.8333, 0.0677], ["C", 0.1667, 1.0, 0.0677], ["C", 0.3333, 0.3333, 0.0677], ["C", 0.5, 0.6667, 0.0677], ["C", 0.5, 0.1667, 0.0677], ["C", 0.6667, 0.5, 0.0677], ["C", 0.8333, 0.8333, 0.0677], ["C", 0.6667, 1.0, 0.0677], ["C", 0.8333, 0.3333, 0.0677], ["C", 0.0, 0.6667, 0.0677], ["C", 0.0, 0.1667, 0.0677], ["Si", 0.1667, 0.5, 0.1085], ["Si", 0.3333, 0.8333, 0.1085], ["Si", 0.1667, 1.0, 0.1085], ["Si", 0.3333, 0.3333, 0.1085], ["Si", 0.5, 0.6667, 0.1085], ["Si", 0.5, 0.1667, 0.1085], ["Si", 0.6667, 0.5, 0.1085], ["Si", 0.8333, 0.8333, 0.1085], ["Si", 0.6667, 1.0, 0.1085], ["Si", 0.8333, 0.3333, 0.1085], ["Si", 0.0, 0.6667, 0.1085], ["Si", 0.0, 0.1667, 0.1085], ["C", 0.1667, 0.6667, 0.1221], ["C", 0.3333, 0.0, 0.1221], ["C", 0.1667, 0.1667, 0.1221], ["C", 0.3333, 0.5, 0.1221], ["C", 0.5, 0.8333, 0.1221], ["C", 0.5, 0.3333, 0.1221], ["C", 0.6667, 0.6667, 0.1221], ["C", 0.8333, 0.0, 0.1221], ["C", 0.6667, 0.1667, 0.1221], ["C", 0.8333, 0.5, 0.1221], ["C", 0.0, 0.8333, 0.1221], ["C", 0.0, 0.3333, 0.1221], ["Si", 0.1667, 0.6667, 0.1627], ["Si", 0.3333, 0.0, 0.1627], ["Si", 0.1667, 0.1667, 0.1627], ["Si", 0.3333, 0.5, 0.1627], ["Si", 0.5, 0.8333, 0.1627], ["Si", 0.5, 0.3333, 0.1627], ["Si", 0.6667, 0.6667, 0.1627], ["Si", 0.8333, 0.0, 0.1627], ["Si", 0.6667, 0.1667, 0.1627], ["Si", 0.8333, 0.5, 0.1627], ["Si", 0.0, 0.8333, 0.1627], ["Si", 0.0, 0.3333, 0.1627], ["C", 1.0, 0.5, 0.1762], ["C", 0.1667, 0.8333, 0.1762], ["C", 0.0, 0.0, 0.1762], ["C", 0.1667, 0.3333, 0.1762], ["C", 0.3333, 0.6667, 0.1762], ["C", 0.3333, 0.1667, 0.1762], ["C", 0.5, 0.5, 0.1762], ["C", 0.6667, 0.8333, 0.1762], ["C", 0.5, 1.0, 0.1762], ["C", 0.6667, 0.3333, 0.1762], ["C", 0.8333, 0.6667, 0.1762], ["C", 0.8333, 0.1667, 0.1762], ["Si", 1.0, 0.5, 0.217], ["Si", 0.1667, 0.8333, 0.217], ["Si", 0.0, 0.0, 0.217], ["Si", 0.1667, 0.3333, 0.217], ["Si", 0.3333, 0.6667, 0.217], ["Si", 0.3333, 0.1667, 0.217], ["Si", 0.5, 0.5, 0.217], ["Si", 0.6667, 0.8333, 0.217], ["Si", 0.5, 1.0, 0.217], ["Si", 0.6667, 0.3333, 0.217], ["Si", 0.8333, 0.6667, 0.217], ["Si", 0.8333, 0.1667, 0.217], ["C", 0.1667, 0.6667, 0.2305], ["C", 0.3333, 0.0, 0.2305], ["C", 0.1667, 0.1667, 0.2305], ["C", 0.3333, 0.5, 0.2305], ["C", 0.5, 0.8333, 0.2305], ["C", 0.5, 0.3333, 0.2305], ["C", 0.6667, 0.6667, 0.2305], ["C", 0.8333, 0.0, 0.2305], ["C", 0.6667, 0.1667, 0.2305], ["C", 0.8333, 0.5, 0.2305], ["C", 0.0, 0.8333, 0.2305], ["C", 0.0, 0.3333, 0.2305], ["H", 0.1667, 0.6667, 0.2536], ["H", 0.3333, 0.0, 0.2536], ["H", 0.1667, 0.1667, 0.2536], ["H", 0.3333, 0.5, 0.2536], ["H", 0.5, 0.8333, 0.2536], ["H", 0.5, 0.3333, 0.2536], ["H", 0.6667, 0.6667, 0.2536], ["H", 0.8333, 0.0, 0.2536], ["H", 0.6667, 0.1667, 0.2536], ["H", 0.8333, 0.5, 0.2536], ["H", 0.0, 0.8333, 0.2536], ["H", 0.0, 0.3333, 0.2536], ["O", 0.3409, 0.6678, 0.626], ["Zr", 0.1839, 0.0412, 0.7592], ["N", 0.6559, 0.8282, 0.627], ["Zr", 0.5066, 0.177, 0.6568], ["O", 0.6556, 0.8265, 0.7342], ["Ga", 0.3248, 0.3379, 0.6475], ["O", 0.6824, 0.838, 0.9632], ["O", 0.8006, 0.4629, 0.6861], ["N", 0.8742, 0.8876, 0.9067], ["O", 0.1557, 0.8293, 0.9064], ["O", 0.6289, 0.1224, 0.6795], ["O", 0.4881, 0.4958, 0.6262], ["Zr", 0.7403, 0.5794, 0.8356], ["O", 0.7096, 0.1943, 0.7908], ["O", 0.3346, 0.1702, 0.6264], ["O", 0.5632, 0.5748, 0.782], ["Zr", 0.3185, 0.097, 0.8253], ["Zr", 0.6803, 0.0002, 0.6504], ["O", 0.7872, 0.7789, 0.8521], ["O", 0.1183, 0.3986, 0.7311], ["N", 0.1727, 0.8318, 0.9638], ["Zr", 0.2523, 0.343, 0.7101], ["N", 0.4906, 0.0913, 0.8423], ["O", 0.286, 0.2158, 0.7352], ["O", 0.0112, 0.3382, 0.6737], ["Zr", 0.676, 0.51, 0.9372], ["O", 0.0533, 0.5106, 0.907], ["O", 0.5279, 0.8348, 0.6791], ["Ga", 0.1494, 0.5517, 0.7579], ["O", 0.4896, 0.1272, 0.9045], ["O", 0.9167, 0.7579, 0.7952], ["N", 0.1173, 0.6422, 0.6813], ["O", 0.6478, 0.3156, 0.6265], ["Zr", 0.6274, 0.4805, 0.7076], ["Zr", 0.1728, 0.5352, 0.6531], ["Ga", 0.6552, 0.2087, 0.7554], ["N", 0.4975, 0.0187, 0.9589], ["O", 0.4866, 0.4859, 0.9636], ["O", 0.8309, 0.6605, 0.6251], ["Zr", 0.2998, 0.3014, 0.9365], ["N", 0.8437, 0.6818, 0.9619], ["Ga", 0.0251, 0.2001, 0.6484], ["Zr", 0.8667, 0.4371, 0.8806], ["O", 0.136, 0.2817, 0.9071], ["N", 0.6426, 0.9623, 0.8674], ["O", 0.0036, 0.5208, 0.6266], ["O", 0.4796, 0.336, 0.6771], ["Zr", 0.7102, 0.1169, 0.8292], ["O", 0.6872, 0.6627, 0.6809], ["Zr", 0.0273, 0.6574, 0.9372], ["Zr", 0.0021, 0.3409, 0.9337], ["Zr", 0.8555, 0.5835, 0.7642], ["O", 0.9857, 0.5476, 0.7367], ["O", 0.1651, 0.3371, 0.9644], ["Zr", 0.9812, 0.8007, 0.8821], ["O", 0.1172, 0.0836, 0.7962], ["O", 0.7933, 0.6625, 0.7312], ["O", 0.2338, 0.1136, 0.9148], ["Ga", 0.1793, 0.8246, 0.6985], ["O", 0.5107, 0.0175, 0.7452], ["N", 0.0397, 0.5646, 0.7899], ["N", 0.1726, 0.3491, 0.6258], ["N", 0.6732, 0.3507, 0.9609], ["Ga", 0.9112, 0.4363, 0.8166], ["N", 0.8526, 0.5987, 0.9074], ["O", 0.2123, 0.8793, 0.7364], ["N", 0.2467, 0.9089, 0.7952], ["O", 0.0068, 0.0206, 0.6254], ["O", 0.8484, 0.1621, 0.6262], ["Ga", 0.8528, 0.8623, 0.9465], ["O", 0.7382, 0.4622, 0.8004], ["Ga", 0.7432, 0.8852, 0.8818], ["O", 0.1439, 0.8401, 0.6266], ["O", 0.5167, 0.0175, 0.6265], ["Ga", 0.6634, 0.1829, 0.9436], ["Ga", 0.4967, 0.2862, 0.8807], ["O", 0.3325, 0.4997, 0.6735], ["Zr", 0.144, 0.9962, 0.6554], ["N", 0.0186, 0.4949, 0.9631], ["Ga", 0.3427, 0.8647, 0.7645], ["Zr", 0.5351, 0.6702, 0.6567], ["Zr", 0.6291, 0.9786, 0.7142], ["Ga", 0.5411, 0.3948, 0.7766], ["O", 0.8091, 0.0101, 0.8146], ["N", 0.1677, 0.1903, 0.674], ["N", 0.0866, 0.9933, 0.8539], ["Zr", 0.3068, 0.9917, 0.9367], ["O", 0.4614, 0.5073, 0.7249], ["O", 0.3282, 0.1666, 0.9652], ["N", 0.6566, 0.3825, 0.7458], ["O", 0.7835, 0.1985, 0.7277], ["O", 0.406, 0.2215, 0.7901], ["Zr", 0.9429, 0.9426, 0.8185], ["Ga", 0.1593, 0.1499, 0.8812], ["Zr", 0.9268, 0.3874, 0.7075], ["O", 0.3167, 0.9997, 0.676], ["O", 0.8346, 0.1821, 0.9631], ["Zr", 0.9303, 0.6334, 0.6588], ["O", 0.996, 0.9706, 0.7389], ["N", 0.6691, 0.4208, 0.8635], ["Zr", 0.8538, 0.8541, 0.7098], ["N", 0.3451, 0.6926, 0.7571], ["N", 0.0038, 0.8311, 0.6822], ["N", 0.9565, 0.6353, 0.8457], ["O", 0.8068, 0.0, 0.6866], ["O", 0.3333, 0.2457, 0.8595], ["Ga", 0.0857, 0.7385, 0.811], ["O", 0.0059, 0.0139, 0.9652], ["Ga", 0.5009, 0.6562, 0.7533], ["O", 0.4822, 0.3952, 0.912], ["O", 0.7991, 0.2705, 0.9126], ["N", 0.8761, 0.3091, 0.8454], ["Ga", 0.517, 0.0212, 0.8768]]}, "structure_after_r2scan": {"lattice_angstrom": [[9.228, 5.328, 0.0], [-9.228, 5.328, 0.0], [0.0, 0.0, 46.42]], "sites_fractional": [["Si", 0.9968, 0.5015, 0.5907], ["Si", 0.1607, 0.8325, 0.5915], ["Si", 0.9979, 0.0008, 0.5899], ["Si", 0.1672, 0.3363, 0.5895], ["Si", 0.3339, 0.6672, 0.5904], ["Si", 0.3315, 0.1658, 0.5899], ["Si", 0.4971, 0.498, 0.5901], ["Si", 0.664, 0.8302, 0.5906], ["Si", 0.5005, 0.0001, 0.5906], ["Si", 0.6629, 0.3299, 0.5917], ["Si", 0.8302, 0.6651, 0.5903], ["Si", 0.835, 0.1659, 0.59], ["C", 0.1656, 0.6674, 0.5778], ["C", 0.3318, 0.9985, 0.5779], ["C", 0.1661, 0.1668, 0.5766], ["C", 0.3338, 0.5017, 0.5762], ["C", 0.4988, 0.8337, 0.577], ["C", 0.4983, 0.332, 0.5772], ["C", 0.6641, 0.6643, 0.577], ["C", 0.8314, 0.9985, 0.5767], ["C", 0.6675, 0.1663, 0.5773], ["C", 0.8296, 0.4975, 0.5774], ["C", 0.9967, 0.8332, 0.5768], ["C", 0.9983, 0.3348, 0.5772], ["Si", 0.1665, 0.6669, 0.5366], ["Si", 0.3329, 0.9994, 0.5365], ["Si", 0.1668, 0.1666, 0.5361], ["Si", 0.3336, 0.5004, 0.5359], ["Si", 0.4997, 0.8334, 0.5363], ["Si", 0.4998, 0.3332, 0.5363], ["Si", 0.6661, 0.6662, 0.5363], ["Si", 0.8327, 0.9993, 0.5361], ["Si", 0.6671, 0.1667, 0.5364], ["Si", 0.8324, 0.499, 0.5365], ["Si", 0.9993, 0.8333, 0.5363], ["Si", 0.9994, 0.3337, 0.5362], ["C", 0.1667, 0.5, 0.5227], ["C", 0.3333, 0.8333, 0.5227], ["C", 0.1667, 1.0, 0.5227], ["C", 0.3333, 0.3333, 0.5227], ["C", 0.5, 0.6667, 0.5227], ["C", 0.5, 0.1667, 0.5227], ["C", 0.6667, 0.5, 0.5227], ["C", 0.8333, 0.8333, 0.5227], ["C", 0.6667, 1.0, 0.5227], ["C", 0.8333, 0.3333, 0.5227], ["C", 0.0, 0.6667, 0.5227], ["C", 0.0, 0.1667, 0.5227], ["Si", 0.1667, 0.5, 0.4819], ["Si", 0.3333, 0.8333, 0.4819], ["Si", 0.1667, 1.0, 0.4819], ["Si", 0.3333, 0.3333, 0.4819], ["Si", 0.5, 0.6667, 0.4819], ["Si", 0.5, 0.1667, 0.4819], ["Si", 0.6667, 0.5, 0.4819], ["Si", 0.8333, 0.8333, 0.4819], ["Si", 0.6667, 1.0, 0.4819], ["Si", 0.8333, 0.3333, 0.4819], ["Si", 0.0, 0.6667, 0.4819], ["Si", 0.0, 0.1667, 0.4819], ["C", 0.1667, 0.6667, 0.4683], ["C", 0.3333, 0.0, 0.4683], ["C", 0.1667, 0.1667, 0.4683], ["C", 0.3333, 0.5, 0.4683], ["C", 0.5, 0.8333, 0.4683], ["C", 0.5, 0.3333, 0.4683], ["C", 0.6667, 0.6667, 0.4683], ["C", 0.8333, 0.0, 0.4683], ["C", 0.6667, 0.1667, 0.4683], ["C", 0.8333, 0.5, 0.4683], ["C", 0.0, 0.8333, 0.4683], ["C", 0.0, 0.3333, 0.4683], ["Si", 0.1667, 0.6667, 0.4276], ["Si", 0.3333, 0.0, 0.4276], ["Si", 0.1667, 0.1667, 0.4276], ["Si", 0.3333, 0.5, 0.4276], ["Si", 0.5, 0.8333, 0.4276], ["Si", 0.5, 0.3333, 0.4276], ["Si", 0.6667, 0.6667, 0.4276], ["Si", 0.8333, 0.0, 0.4276], ["Si", 0.6667, 0.1667, 0.4276], ["Si", 0.8333, 0.5, 0.4276], ["Si", 0.0, 0.8333, 0.4276], ["Si", 0.0, 0.3333, 0.4276], ["C", 1.0, 0.5, 0.4142], ["C", 0.1667, 0.8333, 0.4142], ["C", 0.0, 0.0, 0.4142], ["C", 0.1667, 0.3333, 0.4142], ["C", 0.3333, 0.6667, 0.4142], ["C", 0.3333, 0.1667, 0.4142], ["C", 0.5, 0.5, 0.4142], ["C", 0.6667, 0.8333, 0.4142], ["C", 0.5, 1.0, 0.4142], ["C", 0.6667, 0.3333, 0.4142], ["C", 0.8333, 0.6667, 0.4142], ["C", 0.8333, 0.1667, 0.4142], ["Si", 1.0, 0.5, 0.3734], ["Si", 0.1667, 0.8333, 0.3734], ["Si", 0.0, 0.0, 0.3734], ["Si", 0.1667, 0.3333, 0.3734], ["Si", 0.3333, 0.6667, 0.3734], ["Si", 0.3333, 0.1667, 0.3734], ["Si", 0.5, 0.5, 0.3734], ["Si", 0.6667, 0.8333, 0.3734], ["Si", 0.5, 1.0, 0.3734], ["Si", 0.6667, 0.3333, 0.3734], ["Si", 0.8333, 0.6667, 0.3734], ["Si", 0.8333, 0.1667, 0.3734], ["C", 0.1667, 0.6667, 0.3598], ["C", 0.3333, 0.0, 0.3598], ["C", 0.1667, 0.1667, 0.3598], ["C", 0.3333, 0.5, 0.3598], ["C", 0.5, 0.8333, 0.3598], ["C", 0.5, 0.3333, 0.3598], ["C", 0.6667, 0.6667, 0.3598], ["C", 0.8333, 0.0, 0.3598], ["C", 0.6667, 0.1667, 0.3598], ["C", 0.8333, 0.5, 0.3598], ["C", 0.0, 0.8333, 0.3598], ["C", 0.0, 0.3333, 0.3598], ["H", 0.1667, 0.6667, 0.3368], ["H", 0.3333, 0.0, 0.3368], ["H", 0.1667, 0.1667, 0.3368], ["H", 0.3333, 0.5, 0.3368], ["H", 0.5, 0.8333, 0.3368], ["H", 0.5, 0.3333, 0.3368], ["H", 0.6667, 0.6667, 0.3368], ["H", 0.8333, 0.0, 0.3368], ["H", 0.6667, 0.1667, 0.3368], ["H", 0.8333, 0.5, 0.3368], ["H", 0.0, 0.8333, 0.3368], ["H", 0.0, 0.3333, 0.3368], ["Si", 0.0021, 0.4956, 0.9995], ["Si", 0.1683, 0.8345, 0.0001], ["Si", 0.0025, 0.0019, 0.0], ["Si", 0.1648, 0.3318, 0.0004], ["Si", 0.3335, 0.668, 0.0068], ["Si", 0.3348, 0.1661, 0.001], ["Si", 0.5014, 0.499, 0.999], ["Si", 0.6708, 0.8331, 0.9984], ["Si", 0.5005, 0.004, 0.9964], ["Si", 0.6696, 0.3364, 0.9983], ["Si", 0.8379, 0.6689, 0.9993], ["Si", 0.8341, 0.1663, 0.9995], ["C", 0.1663, 0.6658, 0.0142], ["C", 0.3357, 0.0003, 0.0135], ["C", 0.169, 0.1686, 0.0137], ["C", 0.334, 0.4999, 0.0128], ["C", 0.5025, 0.8359, 0.0114], ["C", 0.5016, 0.3341, 0.0132], ["C", 0.667, 0.6655, 0.0128], ["C", 0.8337, 0.0004, 0.0133], ["C", 0.6673, 0.1673, 0.0123], ["C", 0.8366, 0.501, 0.0129], ["C", 0.0022, 0.835, 0.0139], ["C", 0.0005, 0.3306, 0.014], ["Si", 0.1657, 0.6664, 0.055], ["Si", 0.3342, 0.0005, 0.0539], ["Si", 0.1663, 0.1664, 0.0542], ["Si", 0.3334, 0.4994, 0.0547], ["Si", 0.5011, 0.8348, 0.0541], ["Si", 0.5011, 0.3336, 0.0539], ["Si", 0.6672, 0.6662, 0.0536], ["Si", 0.8334, 0.9999, 0.0538], ["Si", 0.6663, 0.1669, 0.0533], ["Si", 0.8336, 0.4998, 0.0536], ["Si", 0.0002, 0.8337, 0.054], ["Si", 0.9992, 0.332, 0.0543], ["C", 0.1667, 0.5, 0.0677], ["C", 0.3333, 0.8333, 0.0677], ["C", 0.1667, 1.0, 0.0677], ["C", 0.3333, 0.3333, 0.0677], ["C", 0.5, 0.6667, 0.0677], ["C", 0.5, 0.1667, 0.0677], ["C", 0.6667, 0.5, 0.0677], ["C", 0.8333, 0.8333, 0.0677], ["C", 0.6667, 1.0, 0.0677], ["C", 0.8333, 0.3333, 0.0677], ["C", 0.0, 0.6667, 0.0677], ["C", 0.0, 0.1667, 0.0677], ["Si", 0.1667, 0.5, 0.1085], ["Si", 0.3333, 0.8333, 0.1085], ["Si", 0.1667, 1.0, 0.1085], ["Si", 0.3333, 0.3333, 0.1085], ["Si", 0.5, 0.6667, 0.1085], ["Si", 0.5, 0.1667, 0.1085], ["Si", 0.6667, 0.5, 0.1085], ["Si", 0.8333, 0.8333, 0.1085], ["Si", 0.6667, 1.0, 0.1085], ["Si", 0.8333, 0.3333, 0.1085], ["Si", 0.0, 0.6667, 0.1085], ["Si", 0.0, 0.1667, 0.1085], ["C", 0.1667, 0.6667, 0.1221], ["C", 0.3333, 0.0, 0.1221], ["C", 0.1667, 0.1667, 0.1221], ["C", 0.3333, 0.5, 0.1221], ["C", 0.5, 0.8333, 0.1221], ["C", 0.5, 0.3333, 0.1221], ["C", 0.6667, 0.6667, 0.1221], ["C", 0.8333, 0.0, 0.1221], ["C", 0.6667, 0.1667, 0.1221], ["C", 0.8333, 0.5, 0.1221], ["C", 0.0, 0.8333, 0.1221], ["C", 0.0, 0.3333, 0.1221], ["Si", 0.1667, 0.6667, 0.1627], ["Si", 0.3333, 0.0, 0.1627], ["Si", 0.1667, 0.1667, 0.1627], ["Si", 0.3333, 0.5, 0.1627], ["Si", 0.5, 0.8333, 0.1627], ["Si", 0.5, 0.3333, 0.1627], ["Si", 0.6667, 0.6667, 0.1627], ["Si", 0.8333, 0.0, 0.1627], ["Si", 0.6667, 0.1667, 0.1627], ["Si", 0.8333, 0.5, 0.1627], ["Si", 0.0, 0.8333, 0.1627], ["Si", 0.0, 0.3333, 0.1627], ["C", 1.0, 0.5, 0.1762], ["C", 0.1667, 0.8333, 0.1762], ["C", 0.0, 0.0, 0.1762], ["C", 0.1667, 0.3333, 0.1762], ["C", 0.3333, 0.6667, 0.1762], ["C", 0.3333, 0.1667, 0.1762], ["C", 0.5, 0.5, 0.1762], ["C", 0.6667, 0.8333, 0.1762], ["C", 0.5, 1.0, 0.1762], ["C", 0.6667, 0.3333, 0.1762], ["C", 0.8333, 0.6667, 0.1762], ["C", 0.8333, 0.1667, 0.1762], ["Si", 1.0, 0.5, 0.217], ["Si", 0.1667, 0.8333, 0.217], ["Si", 0.0, 0.0, 0.217], ["Si", 0.1667, 0.3333, 0.217], ["Si", 0.3333, 0.6667, 0.217], ["Si", 0.3333, 0.1667, 0.217], ["Si", 0.5, 0.5, 0.217], ["Si", 0.6667, 0.8333, 0.217], ["Si", 0.5, 1.0, 0.217], ["Si", 0.6667, 0.3333, 0.217], ["Si", 0.8333, 0.6667, 0.217], ["Si", 0.8333, 0.1667, 0.217], ["C", 0.1667, 0.6667, 0.2305], ["C", 0.3333, 0.0, 0.2305], ["C", 0.1667, 0.1667, 0.2305], ["C", 0.3333, 0.5, 0.2305], ["C", 0.5, 0.8333, 0.2305], ["C", 0.5, 0.3333, 0.2305], ["C", 0.6667, 0.6667, 0.2305], ["C", 0.8333, 0.0, 0.2305], ["C", 0.6667, 0.1667, 0.2305], ["C", 0.8333, 0.5, 0.2305], ["C", 0.0, 0.8333, 0.2305], ["C", 0.0, 0.3333, 0.2305], ["H", 0.1667, 0.6667, 0.2536], ["H", 0.3333, 0.0, 0.2536], ["H", 0.1667, 0.1667, 0.2536], ["H", 0.3333, 0.5, 0.2536], ["H", 0.5, 0.8333, 0.2536], ["H", 0.5, 0.3333, 0.2536], ["H", 0.6667, 0.6667, 0.2536], ["H", 0.8333, 0.0, 0.2536], ["H", 0.6667, 0.1667, 0.2536], ["H", 0.8333, 0.5, 0.2536], ["H", 0.0, 0.8333, 0.2536], ["H", 0.0, 0.3333, 0.2536], ["O", 0.3376, 0.663, 0.6261], ["Zr", 0.1775, 0.0274, 0.7589], ["N", 0.6529, 0.8229, 0.6274], ["Zr", 0.5018, 0.1686, 0.6563], ["O", 0.6444, 0.8116, 0.7343], ["Ga", 0.3215, 0.3311, 0.6474], ["O", 0.6806, 0.8346, 0.9636], ["O", 0.7926, 0.4516, 0.6858], ["N", 0.8641, 0.8677, 0.9072], ["O", 0.1553, 0.8218, 0.9068], ["O", 0.6192, 0.1108, 0.68], ["O", 0.486, 0.4912, 0.6261], ["Zr", 0.7439, 0.5677, 0.836], ["O", 0.7371, 0.2007, 0.7899], ["O", 0.3315, 0.1656, 0.6264], ["O", 0.5437, 0.5525, 0.781], ["Zr", 0.3105, 0.0751, 0.8248], ["Zr", 0.6759, 0.9933, 0.6509], ["O", 0.7806, 0.7646, 0.8523], ["O", 0.1066, 0.3855, 0.7309], ["N", 0.1728, 0.8271, 0.9639], ["Zr", 0.2419, 0.3327, 0.7098], ["N", 0.4839, 0.0643, 0.8398], ["O", 0.271, 0.2073, 0.7361], ["O", 0.0065, 0.3315, 0.6735], ["Zr", 0.6787, 0.504, 0.9371], ["O", 0.0542, 0.4997, 0.9067], ["O", 0.5233, 0.8251, 0.6791], ["Ga", 0.1351, 0.5346, 0.7581], ["O", 0.4882, 0.1176, 0.9034], ["O", 0.902, 0.7335, 0.7966], ["N", 0.1077, 0.6298, 0.6816], ["O", 0.6451, 0.3115, 0.6267], ["Zr", 0.6193, 0.4676, 0.7076], ["Zr", 0.1703, 0.5299, 0.6528], ["Ga", 0.6528, 0.1977, 0.7558], ["N", 0.4988, 0.0157, 0.9593], ["O", 0.4882, 0.4832, 0.9636], ["O", 0.828, 0.6577, 0.6252], ["Zr", 0.3029, 0.2981, 0.9366], ["N", 0.8436, 0.6757, 0.9621], ["Ga", 0.0222, 0.1951, 0.6481], ["Zr", 0.8705, 0.4242, 0.8796], ["O", 0.1401, 0.2746, 0.9073], ["N", 0.6337, 0.9439, 0.8676], ["O", 0.9994, 0.514, 0.6267], ["O", 0.4729, 0.3261, 0.677], ["Zr", 0.7005, 0.0877, 0.8299], ["O", 0.6844, 0.6521, 0.6806], ["Zr", 0.0281, 0.651, 0.9379], ["Zr", 0.0045, 0.3346, 0.934], ["Zr", 0.8436, 0.5691, 0.7646], ["O", 0.9759, 0.5384, 0.7365], ["O", 0.1683, 0.3335, 0.9645], ["Zr", 0.9786, 0.7863, 0.8828], ["O", 0.1109, 0.0637, 0.7965], ["O", 0.7812, 0.6478, 0.7317], ["O", 0.2387, 0.109, 0.9147], ["Ga", 0.173, 0.8136, 0.6985], ["O", 0.5124, 0.0016, 0.7489], ["N", 0.0172, 0.5328, 0.7901], ["N", 0.1702, 0.3447, 0.6259], ["N", 0.6731, 0.3443, 0.961], ["Ga", 0.8741, 0.3722, 0.8098], ["N", 0.8535, 0.585, 0.908], ["O", 0.2162, 0.8746, 0.7361], ["N", 0.2296, 0.8793, 0.7963], ["O", 0.0036, 0.0156, 0.6255], ["O", 0.8428, 0.1555, 0.6264], ["Ga", 0.8487, 0.8541, 0.947], ["O", 0.7184, 0.4431, 0.8], ["Ga", 0.7378, 0.8694, 0.8818], ["O", 0.1425, 0.8362, 0.6265], ["O", 0.515, 0.0122, 0.6264], ["Ga", 0.668, 0.1773, 0.9442], ["Ga", 0.4986, 0.2806, 0.881], ["O", 0.3285, 0.4938, 0.6733], ["Zr", 0.1375, 0.9866, 0.6555], ["N", 0.0197, 0.4901, 0.9633], ["Ga", 0.3337, 0.8474, 0.7656], ["Zr", 0.5326, 0.6623, 0.6565], ["Zr", 0.6224, 0.9676, 0.7149], ["Ga", 0.5288, 0.3758, 0.7767], ["O", 0.8009, 0.9871, 0.8142], ["N", 0.1632, 0.1832, 0.6736], ["N", 0.082, 0.9806, 0.8545], ["Zr", 0.3083, 0.9866, 0.937], ["O", 0.4523, 0.4945, 0.7237], ["O", 0.3279, 0.1616, 0.9653], ["N", 0.6456, 0.3661, 0.7456], ["O", 0.7766, 0.1878, 0.7272], ["O", 0.3988, 0.195, 0.7889], ["Zr", 0.9373, 0.9223, 0.8188], ["Ga", 0.162, 0.1398, 0.881], ["Zr", 0.9206, 0.3789, 0.707], ["O", 0.3108, 0.9913, 0.6757], ["O", 0.8368, 0.1782, 0.9638], ["Zr", 0.9213, 0.623, 0.6588], ["O", 0.9873, 0.9505, 0.7396], ["N", 0.6709, 0.4099, 0.8639], ["Zr", 0.8442, 0.8399, 0.7101], ["N", 0.3317, 0.6743, 0.7575], ["N", 0.9988, 0.8212, 0.6827], ["N", 0.9572, 0.6299, 0.8482], ["O", 0.8001, 0.9903, 0.6878], ["O", 0.336, 0.2283, 0.8588], ["Ga", 0.0749, 0.7047, 0.8127], ["O", 0.0032, 0.007, 0.9652], ["Ga", 0.4877, 0.6389, 0.7527], ["O", 0.4846, 0.3906, 0.9117], ["O", 0.8018, 0.2596, 0.9128], ["N", 0.8581, 0.2854, 0.8451], ["Ga", 0.5089, 0.0072, 0.8761]]}, "definitions": "The barrier for holes is the channel's valence edge less the insulator's, and that for electrons is the insulator's conduction edge less the channel's. By our own rule, the glass's valence edge passes over one filled level for every 20 anions, which in oxides usually puts it 0.2 to 0.7 eV under the highest, and with nitrogen can put it further. Its conduction edge passes over up to as many empty levels that are spread over fewer than ten atoms.", "run_times": ["r²SCAN and HSE06 on the channel's crystal (8 atoms): 8 s on 16 vCPUs (Intel Xeon).", "melt, quench and vibrations of the glass with PET-MAD, 6 runs (110 atoms): 1,210 to 2,549 s each on 4 vCPUs (AMD EPYC, Intel Xeon).", "r²SCAN relaxation of the glass in the DFT code, 6 runs (110 atoms): 257 to 848 s each on 16 vCPUs (Intel Xeon).", "levels of the glass in the DFT code, once with HSE06 and twice with dielectric-dependent PBE0, 6 runs (110 atoms): 378 to 1,066 s each on 16 vCPUs (Intel Xeon).", "melt and quench of the insulator on the channel with PET-MAD, 10 runs (281 atoms): 705 to 1,694 s each on 16 vCPUs (AMD EPYC, Intel Xeon).", "r²SCAN relaxation of the stack in the DFT code, 10 runs (377 atoms): 244 to 441 s each on 16 vCPUs (Intel Xeon)."]}